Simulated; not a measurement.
{"formula": "Zr2CuAl2", "space_group": "C2/m", "property": "relaxed structure and formation energy", "method": {"name": "r²SCAN", "program": "dft", "known_error": "On alloys and other crystals with few anions or none in our tests, it missed measured formation enthalpies by 0.05 eV per atom and volumes by 1.5% on average. Its competing phases and elements may have used any of our builds. Put on one zero, their energies agreed within 0.13 meV per atom in nine of ten, but about one magnetic run in fifty ended in another state."}, "notes": ["A learned potential took the relaxation's first steps, and DFT finished it. No distortion of lower symmetry was looked for, except any that an order of spins or orbitals brings, so the crystal may be unstable against one.", "The hull is built from a list of measured and predicted phases of these elements, in the same method. Most of those were relaxed by a learned potential and then loosely by DFT, which in a few left the potential's cell as it was.", "In our tests the cohesive energies of 22 transition metals missed by 0.4 eV per atom on average, and a compound carries its elements' errors in proportion.", "The states at the Fermi level are averaged over about 0.1 eV.", "A label such as Zr1 counts that element's sites, in the structure's order.", "The formation energy is relative to ω-Zr (lower in r²SCAN than its usual form), fcc Cu and fcc Al.", "Our list of phases has no other structure of this formula, so none was compared."], "structure": {"cell": {"a": 10.06, "b": 4.127, "c": 9.78, "beta": 117.23}, "sites": [["Zr", "4i", 0.0019, 0, 0.177], ["Zr", "4i", 0.1814, 0, 0.598], ["Cu", "4i", 0.2788, 0, 0.1565], ["Al", "4i", 0.3501, 0, 0.9389], ["Al", "4i", 0.4778, 0, 0.6202]], "relaxed_in": "r²SCAN", "before_relaxation": {"source": "a calculated one from the Alexandria database", "space_group": "C2/m", "cell": {"a": 10.112, "b": 4.145, "c": 9.814, "beta": 117.22}, "sites": [["Zr", "4i", 0.0025, 0, 0.178], ["Zr", "4i", 0.1813, 0, 0.5979], ["Cu", "4i", 0.2798, 0, 0.157], ["Al", "4i", 0.3515, 0, 0.9388], ["Al", "4i", 0.4759, 0, 0.6191]]}}, "values": {"formation_energy_eV_per_atom": -0.46, "energy_above_hull_meV_per_atom": 48, "cohesive_energy_eV_per_atom": 4.95, "band_gap_eV": 0.0, "states_at_fermi_level_per_eV_per_atom": 0.46, "unenhanced_sommerfeld_coefficient_mJ_per_K2_per_mol_of_atoms": 1.07, "density_g_per_cm3": 5.52, "volume_Å3_per_atom": 18.05, "magnetic_order": "none", "dimensions_of_bonding": 3, "is_polar": false, "nearest_neighbours_Å": {"Cu–Al": 2.39, "Zr–Al": 2.8}, "neighbours": {"Zr1": "7 Al at 2.80 to 3.19 Å, 4 Cu (1 at 2.88, 2 at 2.99 and 1 at 3.19 Å) and 5 Zr at 3.45 to 3.66 Å", "Zr2": "6 Al at 2.87 to 2.98 Å, 2 Cu at 3.05 Å and 7 Zr at 3.25 to 3.66 Å", "Cu": "4 Al (2 at 2.39, 1 at 2.42 and 1 at 2.54 Å) and 6 Zr at 2.88 to 3.19 Å", "Al1": "3 Cu (2 at 2.39 and 1 at 2.54 Å), 1 Al at 2.69 Å and 6 Zr at 2.96 to 3.19 Å", "Al2": "1 Cu at 2.42 Å, 1 Al at 2.59 Å and 7 Zr at 2.80 to 2.98 Å"}, "shortest_distances_of_other_pairs_Å": {"Cu–Cu": 3.51}, "lowest_mixture_of_other_formulas": [{"formula": "ZrCuAl", "space_group": "P-62m", "share_of_atoms": 0.48, "formation_energy_eV_per_atom": -0.475, "structure_is_from": "Alexandria"}, {"formula": "Zr4Al3", "space_group": "P6/mmm", "share_of_atoms": 0.28, "formation_energy_eV_per_atom": -0.512, "structure_is_from": "the Materials Project"}, {"formula": "Zr2CuAl3", "space_group": "R-3m", "share_of_atoms": 0.24, "formation_energy_eV_per_atom": -0.569, "structure_is_by_analogy": true}], "energy_above_that_mixture_meV_per_atom": 48}, "notes_on_the_results": {"notes": ["The relaxed crystal is itself among the listed phases, one from Alexandria.", "No lower state came from starting with parallel or opposed spins."]}, "run_times": {"relaxation_and_ground_state": ["The learned potential PET-MAD, first guess at the structure, which DFT may not use (10 atoms): 13 s on 4 vCPUs (AMD EPYC).", "r²SCAN single point, 3 runs (10 atoms): from 13 s (200 k-points, light settings) to 15 s (240 k-points, light settings) on 4 vCPUs (AMD EPYC), summing to 42 s.", "r²SCAN single point, 9 runs: from 10 s (10 atoms, 540 k-points) to 27 s (20 atoms, 120 k-points, spin-polarised, light settings) on 16 vCPUs (AMD EPYC), summing to 2.2 min.", "r²SCAN relaxation (10 atoms, 240 k-points, 5 steps): 13 s on 16 vCPUs (AMD EPYC).", "r²SCAN single point with band energies (10 atoms, 288 k-points, bands at 346 k-points): 14 s on 16 vCPUs (AMD EPYC).", "Together these used 46 vCPU-minutes."]}}